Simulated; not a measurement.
{"formula": "ZrSnSe2S2", "space_group": "Pmn2_1", "property": "effective masses", "method": {"name": "r²SCAN+rVV10 without spin–orbit coupling or phonons, as the bare bands' conductivity masses, averaged over each edge's carriers at 300 K", "program": "The DFT code and BoltzTraP2 26.3.1"}, "notes": ["The layers lie in the ab plane.", "A carrier's mass is the harmonic mean over directions.", "The distance to the next band is the least at one k-point, among the states within 0.1 eV of the edge.", "Spin–orbit coupling on its heavy atoms can change the masses markedly.", "Coordinates of k are in the reciprocal axes of the conventional cell."], "caution": "Some of these results are doubtful; see the notes after them.", "values": {"electron_mass_mₑ": 0.55, "electron_masses_by_direction_mₑ": {"along b": 0.32, "along a": 0.47, "along c": 5.3}, "electron_mass_within_layers_mₑ": 0.38, "electron_density_of_states_mass_mₑ": 1.4, "effective_density_of_conduction_states_at_300_K_per_cm3": 3.9e+19, "conduction_bottom_at": "near k = (0.47, 0.5, 0)", "distance_to_the_next_conduction_band_eV": 0.0, "hole_mass_mₑ": 0.9, "hole_masses_by_direction_mₑ": {"along c": 0.38, "along a": 2.5, "along b": 3.9}, "hole_mass_within_layers_mₑ": 3.1, "hole_density_of_states_mass_mₑ": 2.4, "effective_density_of_valence_states_at_300_K_per_cm3": 9.1e+19, "valence_top_at": "Γ", "distance_to_the_next_valence_band_eV": 0.0}, "structure": {"cell": {"a": 3.729, "b": 6.583, "c": 12.206}, "sites": [["Zr", "2a", 0, 0.0879, 0], ["Sn", "2a", 0, 0.4145, 0.4971], ["Se", "2a", 0, 0.4296, 0.1291], ["Se", "2a", 0, 0.7476, 0.8673], ["S", "2a", 0, 0.0742, 0.6146], ["S", "2a", 0, 0.7547, 0.3829]], "relaxed_in": "r²SCAN+rVV10", "starting_structure": "a calculated one from the Open Quantum Materials Database"}, "ground_state": {"method": "r²SCAN+rVV10", "program": "dft", "energy_above_hull_meV_per_atom": 91, "magnetic_order": "none"}, "notes_on_the_results": {"notes": ["HSE06 puts the valence top at zone-boundary point k = (0, 0.5, 0), so the holes' masses may differ from these.", "The gap of these bands, 0.18 eV, is well under HSE06's with spin–orbit coupling, 0.50, so their edges may be other states than the real ones, or have other shapes.", "The remaining notes are on the crystal's structure and ground state.", "The crystal's relaxation moved far from the starting structure.", "In r²SCAN+rVV10, a gap as narrow as this crystal's is often half the real one, or less."], "on_the_method": {"known_error": "These bands' gap is far from HSE06's, which our tests don't cover, and a light band's mass can then be off by a factor of two or more."}}, "run_times": {"this_property": ["r²SCAN+rVV10 single point with band energies, 6 runs (12 atoms, 80 k-points): from 12 s (bands at 45 k-points) to 35 s (bands at 320 k-points) on 16 vCPUs (AMD EPYC), summing to 2.4 min.", "r²SCAN+rVV10 single point with band energies (12 atoms, 80 k-points, bands at 1 k-point): 15 s on 4 vCPUs (AMD EPYC).", "BoltzTraP2, band interpolation and Boltzmann transport (12 atoms, 8 bands, 747 irreducible k-points): 19 s on 4 vCPUs (AMD EPYC).", "Together these used 41 vCPU-minutes."]}}